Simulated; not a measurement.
{"formula": "MoSe2", "space_group": "P-6m2", "property": "Bader charges", "method": {"name": "r²SCAN+rVV10, with Bader's analysis of the density", "program": "our DFT code", "known_error": "In our tests on over 100 crystals, our DFT code's and VASP's mean charges of an element differed by 0.01 e in the median, and by about 0.3 e at most, in perchlorates, where our DFT code's match a calculation with all the electrons."}, "notes": ["A Bader charge is not an oxidation state: in a salt it's usually smaller, and in an alloy it also counts how the atoms share the space.", "Our own script averages the atoms' charges, and gives any maximum of the density on a bond between two like atoms of a non-metal or metalloid to those atoms."], "caution": "The crystal's structure or ground state is in some doubt; see the notes after the results.", "structure": {"cell": {"a": 3.304, "c": 20.25}, "sites": [["Mo", "1a", 0, 0, 0], ["Mo", "2h", "1/3", "2/3", 0.3233], ["Se", "2g", 0, 0, 0.2414], ["Se", "2g", 0, 0, 0.4051], ["Se", "2h", "1/3", "2/3", 0.0819]], "relaxed_in": "r²SCAN+rVV10", "starting_structure": "a calculated one from the Alexandria database"}, "values": {"mean_charges_e": {"Mo": 1.06, "Se": -0.53}, "mean_basin_volumes_Å3": {"Mo": 13.8, "Se": 25.0}}, "ground_state": {"method": "r²SCAN+rVV10", "program": "our DFT code", "energy_above_hull_meV_per_atom": 8, "magnetic_order": "none"}, "notes_on_the_results": {"notes": ["The remaining notes are on the crystal's structure and ground state.", "The crystal lies 8 meV per atom above another structure of this formula, one from the Materials Project in space group R3m.", "At its size, the gap in r²SCAN+rVV10 is typically 20 to 40% too narrow, by our tests, and can be under half the real one."]}, "run_times": {"this_property": ["Our DFT code, r²SCAN+rVV10 single point with Bader charges (9 atoms, 242 k-points): 19 s on 4 vCPUs (AMD EPYC)."]}}